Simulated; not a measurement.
{"formula": "Mo2N", "space_group": "I4_1/amd", "property": "vacancy", "of": {"defect": "Mo vacancy", "charge": 0}, "method": {"name": "r²SCAN supercell, relaxed in a fixed cell", "program": "dft", "known_error": "In 25 pure metals the vacancy's energy was 0.3 eV from the measured one on average and up to 1.1 eV off; no alloy or metallic compound was checked, and of magnetic compounds only two oxides, whose O vacancies were 0.3 and 0.9 eV too high."}, "notes": ["It is in a supercell of 72 atoms that repeats every 9.9 Å.", "The remaining notes are on the crystal's structure and ground state.", "A real form can lie above another if it is made at high pressure or temperature. DFT can also misrank two forms, as r²SCAN puts rutile above anatase, and hcp Co above bcc."], "caution": "Some of these results are doubtful; see the notes after them.", "values": {"formation_energy_with_its_atom_put_in_its_element_eV": 0.69, "the_same_with_no_atom_moved_eV": 1.36, "element_as": "bcc Mo (space group Im-3m)", "change_of_net_moment_muB": 0.0}, "structure": {"origin_choice": 2, "cell": {"a": 4.256, "c": 7.92}, "sites": [["Mo", "8e", 0, 0.25, 0.1389], ["N", "4a", 0, 0.75, 0.125]], "relaxed_in": "r²SCAN", "starting_structure": "a measured one from the Crystallography Open Database"}, "ground_state": {"method": "r²SCAN", "program": "dft", "energy_above_hull_meV_per_atom": 44, "magnetic_order": "none"}, "notes_on_the_results": {"notes": ["Relaxing moves the nearest atoms: 3 N by between 0.18 Å inwards and 0.02 Å outwards.", "The vacancy is set against the supercell relaxed without it, which lies 0.08 eV under the undistorted crystal. A learned potential (PET-OMat) gave DFT its first guess, and found no other low minimum by pushing the atoms around this vacancy.", "The crystal lies above a mixture that has elemental Mo, so Mo's chemical potential in it may be above the element's, which would raise the energy by as much.", "The remaining notes are on the crystal's structure and ground state.", "Another structure of this formula, one built by analogy with a form of Tc₂N, in space group P6_3/mmc, lies 25 meV per atom below the crystal."]}, "run_times": {"this_property": ["The learned potential PET-OMat, relaxations of a supercell with a vacancy (71 atoms, 1 defect position): 36 s on 16 vCPUs (AMD EPYC).", "r²SCAN relaxation in a fixed cell, 2 runs (3×3×3 k-mesh): 14 min (71 atoms, 9 steps) and 42 min (72 atoms, 13 steps) on 16 vCPUs (AMD EPYC).", "r²SCAN single point, 6 runs: from 25 s (6 atoms, 2,160 k-points) to 31 min (71 atoms, 180 k-points) on 16 vCPUs (AMD EPYC), summing to 58 min.", "r²SCAN single point (6 atoms, 324 k-points): 9 s on 4 vCPUs (AMD EPYC).", "Together these used 31 vCPU-hours.", "Its runs, timed or not, include those on the perfect crystal, but not any shared ones behind its element's energy."]}}